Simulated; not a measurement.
{"formula": "Y3Zn4Ge4", "space_group": "Immm", "property": "relaxed structure and formation energy", "method": {"name": "r²SCAN", "program": "dft", "known_error": "On alloys and other crystals with few anions or none in our tests, it missed measured formation enthalpies by 0.05 eV per atom and volumes by 1.5% on average. Its competing phases and elements may have used any of our builds. Put on one zero, their energies agreed within 0.13 meV per atom in nine of ten, but about one magnetic run in fifty ended in another state."}, "notes": ["A learned potential took the relaxation's first steps, and DFT finished it. No distortion of lower symmetry was looked for, except any that an order of spins or orbitals brings, so the crystal may be unstable against one.", "The hull is built from a list of measured and predicted phases of these elements, in the same method. Most of those were relaxed by a learned potential and then loosely by DFT, which in a few left the potential's cell as it was.", "In our tests the cohesive energies of 22 transition metals missed by 0.4 eV per atom on average, and a compound carries its elements' errors in proportion.", "The states at the Fermi level are averaged over about 0.1 eV.", "A label such as Y1 counts that element's sites, in the structure's order.", "The formation energy is relative to hcp Y (ferromagnetic in r²SCAN, unlike the real metal; the moments lower that metal by about 40 meV per Y atom), hcp Zn and diamond Ge.", "Our list of phases has no other structure of this formula, so none was compared."], "structure": {"cell": {"a": 4.072, "b": 4.151, "c": 24.986}, "sites": [["Y", "2a", 0, 0, 0], ["Y", "4j", 0.5, 0, 0.3578], ["Zn", "4i", 0, 0, 0.2506], ["Zn", "4j", 0.5, 0, 0.0941], ["Ge", "4i", 0, 0, 0.4514], ["Ge", "4j", 0.5, 0, 0.1894]], "relaxed_in": "r²SCAN", "before_relaxation": {"source": "a calculated one from the Open Quantum Materials Database", "space_group": "Immm", "cell": {"a": 4.046, "b": 4.193, "c": 25.276}, "sites": [["Y", "2a", 0, 0, 0], ["Y", "4j", 0.5, 0, 0.3572], ["Zn", "4i", 0, 0, 0.2508], ["Zn", "4j", 0.5, 0, 0.0939], ["Ge", "4i", 0, 0, 0.4514], ["Ge", "4j", 0.5, 0, 0.1889]]}}, "values": {"formation_energy_eV_per_atom": -0.603, "energy_above_hull_meV_per_atom": 47, "cohesive_energy_eV_per_atom": 3.67, "band_gap_eV": 0.0, "states_at_fermi_level_per_eV_per_atom": 0.25, "unenhanced_sommerfeld_coefficient_mJ_per_K2_per_mol_of_atoms": 0.6, "density_g_per_cm3": 6.44, "volume_Å3_per_atom": 19.2, "magnetic_order": "none", "dimensions_of_bonding": 3, "is_polar": false, "nearest_neighbours_Å": {"Zn–Ge": 2.37, "Y–Ge": 3.1, "Y–Zn": 3.11}, "neighbours": {"Y1": "4 Zn at 3.11 Å and 8 Ge at 3.15 Å", "Y2": "6 Ge (2 at 3.10 and 4 at 3.14 Å) and 8 Zn (4 at 3.15, 2 at 3.36 and 2 at 3.41 Å)", "Zn1": "4 Ge (2 at 2.55 and 2 at 2.56 Å), 4 Zn at 2.91 Å and 4 Y (2 at 3.36 and 2 at 3.41 Å)", "Zn2": "3 Ge (2 at 2.37 and 1 at 2.38 Å) and 6 Y (2 at 3.11 and 4 at 3.15 Å)", "Ge1": "2 Zn at 2.37 Å, 1 Ge at 2.43 Å and 6 Y (2 at 3.10 and 4 at 3.15 Å)", "Ge2": "5 Zn (1 at 2.38, 2 at 2.55 and 2 at 2.56 Å) and 4 Y at 3.14 Å"}, "lowest_mixture_of_other_formulas": [{"formula": "Y4Zn5Ge6", "space_group": "Cmc2_1", "share_of_atoms": 0.724, "formation_energy_eV_per_atom": -0.639, "structure_is_from": "the Materials Project"}, {"formula": "YZnGe", "space_group": "P6_3/mmc", "share_of_atoms": 0.222, "formation_energy_eV_per_atom": -0.776, "structure_is_from": "the Materials Project"}, {"formula": "Y2Zn17", "space_group": "R-3m", "share_of_atoms": 0.054, "formation_energy_eV_per_atom": -0.283, "structure_is_from": "the Materials Project"}], "energy_above_that_mixture_meV_per_atom": 47}, "notes_on_the_results": {"notes": ["No lower state came from starting with parallel spins."]}, "run_times": {"relaxation_and_ground_state": ["The learned potential PET-MAD, first guess at the structure, which DFT may not use (11 atoms): 14 s on 4 vCPUs (AMD EPYC).", "r²SCAN single point, 5 runs (11 atoms): from 12 s (144 k-points, light settings) to 21 s (144 k-points, spin-polarised, light settings) on 4 vCPUs (AMD EPYC), summing to 79 s.", "r²SCAN relaxation, 2 runs (11 atoms): 15 s (200 k-points, 6 steps) and 16 s (384 k-points, 4 steps) on 16 vCPUs (AMD EPYC).", "r²SCAN single point with band energies (11 atoms, 200 k-points, bands at 174 k-points): 12 s on 16 vCPUs (AMD EPYC).", "Together these used 18 vCPU-minutes."]}}